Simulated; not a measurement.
{"formula": "Bi3SbS6", "space_group": "P2_1/m", "property": "Seebeck coefficient against doping and temperature", "of": {"carriers": "holes"}, "method": {"name": "Boltzmann equation at a constant relaxation time, on r²SCAN's bands with spin–orbit coupling and without rVV10", "program": "The DFT code and BoltzTraP2 26.3.1", "known_error": "In our tests on 18 doped crystals with gaps under 1 eV in r²SCAN, it missed 76 measured coefficients by 24 μV/K in the median, and nine in ten by under 100. Our checks add no k-points between the lines that a note describes, so a value can occasionally be off by several times what they show, above all where many bands cross near an edge, as in a supercell."}, "notes": ["Each mass is that of one parabolic band with as many holes and the same conductivity or Seebeck coefficient. Those are of the holes alone, and count the undoped crystal's own among them.", "The values without an axis are for grains of all orientations side by side. In so low a symmetry the axes are the conductivity's principal ones, which are found anew at each doping and temperature.", "While one sign of carrier conducts, the coefficient depends on how the relaxation time changes with energy, and not on its length. The second set of values has scattering in proportion to the density of states, which in doped crystals missed measurements by more, nearly always falling short, and sometimes had the wrong sign.", "The highest power factor is sought among the dopings of 10¹⁷ to 10²¹ per cm³ that give the coefficient the carriers' own sign, and leave the Fermi level within 0.5 eV of the gap.", "Doping only moves the Fermi level in the static crystal's bands, which is crude at 10²¹ per cm³. Phonon drag and polarons are left out, and whether the crystal can be so doped or so heated isn't calculated.", "The remaining notes are on the crystal's structure and ground state.", "Without spin–orbit coupling, the gap in r²SCAN+rVV10 of a compound of Pb, Bi or Po can be far wider than the real one, as it is in PbTe and Bi₂Te₃.", "With spin–orbit coupling a gap in r²SCAN+rVV10 is usually too narrow, so it needn't be nearer the real one than the gap without."], "caution": "Some of these results are doubtful; see the notes after them.", "structure": {"cell": {"a": 11.704, "b": 3.963, "c": 11.736, "beta": 107.53}, "sites": [["Bi", "2e", 0.0379, 0.25, 0.335], ["Bi", "2e", 0.4245, 0.25, 0.8485], ["Bi", "2e", 0.6555, 0.25, 0.571], ["Sb", "2e", 0.8138, 0.25, 0.0152], ["S", "2e", 0.0436, 0.25, 0.8898], ["S", "2e", 0.2293, 0.25, 0.2636], ["S", "2e", 0.3933, 0.25, 0.0678], ["S", "2e", 0.4298, 0.25, 0.6042], ["S", "2e", 0.7494, 0.25, 0.2005], ["S", "2e", 0.8746, 0.25, 0.5114]], "relaxed_in": "r²SCAN+rVV10", "starting_structure": "a calculated one from the Alexandria database"}, "values": {"net_doping_per_cm3": [1e+18, 1e+19, 1e+20, 1e+21], "seebeck_coefficient_microvolt_per_K": {"300 K": [612, 414, 225, 82], "600 K": [707, 514, 318, 138], "900 K": [-76, 514, 360, 169]}, "seebeck_coefficient_with_scattering_by_density_of_states_microvolt_per_K": {"300 K": [543, 346, 155, 50], "600 K": [630, 460, 266, 114], "900 K": [-460, 300, 322, 144]}, "seebeck_coefficient_by_axis_microvolt_per_K": {"best conducting": {"300 K": [612, 414, 225, 82], "600 K": [708, 514, 318, 139], "900 K": [-68, 514, 359, 167]}, "second": {"300 K": [591, 393, 201, 50], "600 K": [670, 478, 282, 164], "900 K": [-233, 469, 340, 184]}, "third": {"300 K": [680, 483, 299, 121], "600 K": [759, 565, 367, 104], "900 K": [235, 561, 385, 157]}}, "conductivity_over_relaxation_time_1e18_per_ohm_m_s": {"300 K": [0.018, 0.18, 1.6, 10], "600 K": [0.011, 0.11, 1.1, 8.9], "900 K": [0.034, 0.095, 0.9, 7.9]}, "conductivity_over_relaxation_time_by_axis_1e18_per_ohm_m_s": {"best conducting": {"300 K": [0.035, 0.34, 3.2, 19], "600 K": [0.022, 0.22, 2.1, 17], "900 K": [0.063, 0.18, 1.7, 15]}, "second": {"300 K": [0.015, 0.15, 1.3, 6.1], "600 K": [0.0075, 0.074, 0.7, 5.1], "900 K": [0.027, 0.054, 0.5, 4.7]}, "third": {"300 K": [0.0046, 0.046, 0.46, 5.0], "600 K": [0.005, 0.049, 0.5, 4.5], "900 K": [0.012, 0.049, 0.47, 3.9]}}, "undoped_seebeck_coefficient_microvolt_per_K": {"600 K": -484, "900 K": -324}, "undoped_seebeck_coefficient_with_scattering_by_density_of_states_microvolt_per_K": {"600 K": -739, "900 K": -497}, "undoped_seebeck_coefficient_by_axis_microvolt_per_K": {"best conducting": {"600 K": -460, "900 K": -323}, "second": {"600 K": -613, "900 K": -409}, "third": {"600 K": -203, "900 K": -66}}, "undoped_conductivity_over_relaxation_time_1e18_per_ohm_m_s": {"600 K": 0.0014, "900 K": 0.041}, "undoped_conductivity_over_relaxation_time_by_axis_1e18_per_ohm_m_s": {"best conducting": {"600 K": 0.0025, "900 K": 0.076}, "second": {"600 K": 0.0013, "900 K": 0.036}, "third": {"600 K": 0.0004, "900 K": 0.012}}, "undoped_carriers_of_each_sign_per_cm3": {"600 K": 2.5e+16, "900 K": 9.3e+17}, "fermi_level_below_the_valence_band_top_eV": {"300 K": [-0.13, -0.07, 0.0, 0.09], "600 K": [-0.32, -0.2, -0.08, 0.07], "900 K": [-0.49, -0.35, -0.17, 0.04]}, "conductivity_mass_in_electron_masses": {"300 K": [1.6, 1.6, 1.7, 2.8], "600 K": [2.5, 2.5, 2.5, 3.1], "900 K": [3.1, 3.1, 3.1, 3.6]}, "seebeck_mass_in_electron_masses": {"300 K": [2.5, 2.5, 2.6, 2.9], "600 K": [2.7, 2.7, 2.7, 2.7], "900 K": [2.6, 2.6, 2.5, 2.4]}, "highest_power_factor_over_relaxation_time_1e10_W_per_m_K2_s": {"300 K": 9.3, "600 K": 18, "900 K": 23}, "doping_at_that_power_factor_per_cm3": {"300 K": 2e+20, "600 K": 6e+20, "900 K": 9e+20}, "seebeck_coefficient_at_that_power_factor_microvolt_per_K": {"300 K": 162, "600 K": 171, "900 K": 181}, "gap_of_these_bands_eV": 0.91}, "ground_state": {"method": "r²SCAN+rVV10", "program": "dft", "energy_above_hull_meV_per_atom": 32, "magnetic_order": "none"}, "notes_on_the_results": {"notes": ["The undoped crystal's own electrons and holes change the coefficient by 10 μV/K or more up to 10¹⁹ per cm³ at 900 K, and the second set's often at heavier doping and lower temperature too. Those values, of which some even have their sign reversed, hang on the gap, and on giving electrons and holes the same relaxation time. r²SCAN usually makes a gap too narrow. HSE06 gives these bands a gap of 1.19 eV.", "The bands have a gap of 0.91 eV, against a gap of 1.22 eV without spin–orbit coupling.", "Within 0.3 eV of their top, the valence bands have maxima at a point near k = (0.5, 0.18, −0.39) (2 valleys), at a point near k = (0.5, 0, −0.19) (2 valleys, 0.05 eV lower), at the zone-boundary point k = (0, 0, 0.5) (one valley, 0.10 eV lower), at a point near k = (0.5, 0.18, −0.5) (2 valleys, 0.11 eV lower) and further off at other points. Here k is in the reciprocal axes of the conventional cell. Valleys with a barrier of under 15 meV between them count as one. Where two bands cross, the interpolation can make the crossing look like a valley.", "The sums count the calculated bands' states within 1.2 eV of the band edges, with BoltzTraP2's limit on the Fermi function's argument (fd._FD_XMAX) set to 60. For the second set, our script finds the mean squared velocity at each energy in bins of 0.005 meV, on up to eight randomly shifted k-meshes.", "BoltzTraP2 interpolated the bands from 613 k-points that symmetry leaves distinct, and misses further points near the edges by about 1 meV. The crystal's lattice planes lie up to 11.2 Å apart, so each k-point near a band edge was put on a line of 12 across the zone, at right angles to those planes. As a check, the sums were repeated with lines of half as many, and with a Fourier series that is smoother from one line to the next, each time with other random shifts. That changes the given tables of Seebeck coefficients and conductivities by 2% or less, with a coefficient's size taken as at least 86 μV/K and at most 500.", "The undoped values hang on the gap, and the coefficient above all on the assumption that electrons and holes have the same relaxation time. At 600 K they hold only for a perfect crystal, since a real one's defects can outnumber so few carriers. At 300 K so few carriers cross the gap that they aren't given."]}, "run_times": {"this_property": ["r²SCAN single point (20 atoms, 18 k-points): 9 s on 4 vCPUs (AMD EPYC).", "r²SCAN single point (20 atoms, 84 k-points): 10 s on 16 vCPUs (AMD EPYC).", "r²SCAN single point with band energies, 3 runs (20 atoms, 18 k-points): from 8 s (bands at 26 k-points) to 19 s (bands at 72 k-points) on 16 vCPUs (AMD EPYC), summing to 37 s.", "r²SCAN+SOC single point with band energies, 3 runs (20 atoms, 18 k-points): from 25 s (bands at 28 k-points) to 2.1 min (bands at 152 k-points) on 16 vCPUs (AMD EPYC), summing to 4.3 min.", "r²SCAN+SOC single point with band energies, 2 runs (20 atoms, 18 k-points, bands at 174 k-points): 2.8 to 3.5 min each on 16 vCPUs (Intel Xeon).", "BoltzTraP2, band interpolation and Boltzmann transport, 3 runs (20 atoms, 17 bands): from 8 s (613 irreducible k-points) to 10 s (490 irreducible k-points) on 4 vCPUs (AMD EPYC), summing to 26 s.", "BoltzTraP2, band interpolation and search for valleys (20 atoms, 17 bands, 271 irreducible k-points): 2 s on 4 vCPUs (Intel Xeon).", "Together these used 3.1 vCPU-hours."]}}